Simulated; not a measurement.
{"film": "amorphous GeSe", "guest": "Ti", "charge": "0", "method": "Plane-wave PAW DFT in our DFT code, at Γ, in fixed periodic cells with one added atom of the guest. Many starts were proposed by a learned potential, and r²SCAN found every structure here, with a cutoff of 330 eV, coarse grids and a held total spin. Energies are single points at those structures, with a free spin and the program's search for lower electronic states, in r²SCAN, r²SCAN+rVV10 and PBEsol at 570 eV, and in HSE06 and DD-PBE0 at 510 eV. (The cutoffs are smooth, and the program's warnings quote their upper ends, 10% higher.) Another method may prefer another site, spin or path than r²SCAN's. DD-PBE0 is PBE0 with 1/ε∞ of exact exchange, here 0.11. A full shell with a wide gap was tested for a magnetic state only in r²SCAN. There is no spin–orbit coupling, and no thermal or zero-point term. A cell's highest filled and lowest empty Kohn–Sham levels are given where they lie at the guest, shifted for its images, which can put them outside the gap.", "cells": "The film is modelled by 6 periodic cells, with no surface, which were chosen from 10 for a low energy and a wide gap. First a learned NEP potential quenched them from the melt at a median rate of about 0.5 K/ps under 0.3 GPa, and the learned PET-MAD-S 1.6 annealed those. r²SCAN, in an earlier build of our DFT code, then aged each by keeping whichever of over 100 local disturbances lowered it, and r²SCAN+rVV10 relaxed it to zero stress. This record uses 2 of them.", "check_against_measurements": "This film and charge haven't been checked. In the method's main check, which it missed, singly charged ions' barriers in SiO₂ and As₂Se₃ were about a quarter too low. Six looser comparisons were from 56% too low to 31% too high, and four disputed or doubtful measurements were missed by factors of 2 to 9.", "known_errors": "Cells' barriers scatter by a median 21% of their mean. A missed chain leaves a barrier too high, and a missed site too low. Searched twice as hard from another seed, 11 barriers under 2.8 eV moved by a mean of 7% (37% at worst). Higher ones are usually too high: 11 moved by a mean of 12% (39% at worst), mostly downwards. The RPA, at r²SCAN's structures, differed from 113 full shells' barriers by a mean of 4%, and VASP's r²SCAN from 14 barriers by 1%. In cells four times as large, 9 barriers at charge +1 moved by a mean of 1.4%, and 3 other saddles weren't found again. Real films have rarer and deeper traps, and other defects, than a few small cells do.", "film_alone": {"atoms_in_a_cell": {"Ge": 52, "Se": 52}, "density_g_per_cm3": 4.72, "r²SCAN_permittivity_at_Γ_as_a_median_of_three_cells": {"static": 15.19, "optical": 8.98}, "gap_at_Γ_eV": {"r²SCAN": 0.98, "r²SCAN+rVV10": 0.97, "PBEsol": 0.78, "HSE06": 1.33, "DD-PBE0": 1.3}}, "definitions": "A cell's barrier is the highest top on the lowest chain of hops found that takes the guest from its lowest site to a site at least 10 Å away, and counts from the lowest site. The search, in r²SCAN, pulled the guest from the low sites in many directions, ran elastic bands between some of them, converged the saddles that mattered, and relaxed to both sides of each. The other methods were run only at the first site and r²SCAN's one or two highest tops, so they can miss their own highest. It's that atom's own barrier, with no field and no other defect. The charge is the whole cell's, and the barrier has no correction for its images. The film's strain energy is that of its atoms as they stand, with the guest taken away, over the untouched film. Its lasting change compares the last site with the first, each emptied and relaxed. Two of the film's atoms count as bonded up to 0.33 Å over their covalent radii's sum, unless both are Si, Ge, B or P and they share two or more N, O or C neighbours. A bond is listed as broken or made only if their distance also changes by over 0.5 Å, and a metal's contacts with metals, Si or Ge aren't listed.", "this_charge's_mean_energy_over_the_stablest_at_mid-gap_eV": {"r²SCAN": 0.0, "HSE06": 0.03}, "mean_barrier_eV": {"r²SCAN": 2.45, "r²SCAN+rVV10": 2.42, "PBEsol": 2.28, "HSE06": 2.49, "DD-PBE0": 2.45}, "methods_spread_percent_of_r²SCAN's": 9, "methods_agree_on_the_cells'_order": true, "rates": {"about": "log₁₀ of the rate a second of such a move, from each method's mean barrier, with an assumed prefactor of 10¹³ a second, no field, and the film and the charge unchanged. An error of 0.2 eV is 1.5 powers of ten at 400 °C.", "100 °C": {"r²SCAN": -20.1, "r²SCAN+rVV10": -19.7, "PBEsol": -17.8, "HSE06": -20.6, "DD-PBE0": -20.1, "r²SCAN's_slowest_and_fastest_cells": [-24.1, -16.1]}, "400 °C": {"r²SCAN": -5.3, "r²SCAN+rVV10": -5.1, "PBEsol": -4.1, "HSE06": -5.6, "DD-PBE0": -5.3, "r²SCAN's_slowest_and_fastest_cells": [-7.5, -3.1]}}, "by_cell": {"cell 1": {"search": "7 paths that a learned potential proposed, 334 pulls (120 of them drawing together atoms of the film that had lost a bond) and 18 bands met 353 sites and 41 converged saddles, in 26,466 force calls, of which the last 4,317 gained little or nothing. It had gone on from a lower site that was found after it first ended.", "barrier_eV": {"r²SCAN": 2.74, "r²SCAN+rVV10": 2.69, "PBEsol": 2.39, "HSE06": 2.94, "DD-PBE0": 2.7}, "r²SCAN": {"lowest_site": {"film's_bonds_changed": {"broken": {"Ge–Se": 15, "Ge–Ge": 1}, "made": {"Ge–Se": 14, "Ge–Ge": 1}}, "neighbours_Å": "Se 2.41, Se 2.45, Se 2.45, Se 2.65, Se 2.67", "guest's_Bader_charge_e": 1.66, "cell's_moment_μB": 0, "film's_strain_energy_eV": 3.77, "atoms_within_3.6_Å_of_the_guest_xyz": "Se 0.47 -1.96 -1.33; Se 1.74 1.30 -1.13; Se -2.11 0.79 -0.97; Se -1.23 -1.87 1.42; Se 1.32 0.25 2.30; Ge 1.42 -0.37 -2.93; Ge -3.10 -1.09 0.09; Ge -0.25 3.37 0.45"}, "highest_top": {"distance_from_the_lowest_site_Å": 3.4, "film's_bonds_changed_since_then": {"broken": {"Ge–Se": 9}, "made": {"Ge–Se": 6, "Ge–Ge": 1}}, "neighbours_Å": "Se 2.36, Se 2.42, Se 2.57, Ge 2.78, Ge 2.81, Ge 2.94", "guest's_Bader_charge_e": 1.55, "cell's_moment_μB": 0, "lowest_empty_level": {"over_the_film's_valence_edge_eV": 0.51, "share_on_the_guest": 0.48}, "film's_strain_energy_eV": 4.04, "atoms_within_3.6_Å_of_the_guest_xyz": "Se -1.28 -0.70 -1.86; Se 1.09 2.11 0.50; Se 2.09 -1.49 0.18; Ge -2.12 1.61 0.79; Ge 2.60 0.76 -0.76; Ge -0.47 -1.58 2.43; Ge -0.02 1.93 -2.99"}, "hops": [{"top_eV": 1.7, "top_is": "the highest point of a pull or a band, as no saddle converged", "neighbours_at_the_top_Å": "Se 2.39, Se 2.40, Se 2.46, Se 2.49, Ge 3.04, Ge 3.06", "next_site_eV": 0.09, "neighbours_there_Å": "Se 2.38, Se 2.40, Se 2.43, Se 2.46, Ge 3.07, Ge 3.12", "guest_moves_Å": 0.5, "film's_largest_move_Å": 1.5, "lesser_sites_passed": 2}, {"top_eV": 1.33, "neighbours_at_the_top_Å": "Se 2.33, Se 2.40, Se 2.42, Ge 2.69, Ge 2.76, Ge 2.97", "next_site_eV": 0.11, "neighbours_there_Å": "Se 2.41, Se 2.46, Se 2.48, Se 2.66, Ge 2.71, Se 2.84, Ge 3.06", "guest_moves_Å": 2.5, "film's_largest_move_Å": 1.8, "lesser_sites_passed": 1}, {"top_eV": 2.74, "top_is": "the highest point of a pull or a band, as no saddle converged", "neighbours_at_the_top_Å": "Se 2.36, Se 2.42, Se 2.57, Ge 2.78, Ge 2.81, Ge 2.94", "next_site_eV": 1.11, "neighbours_there_Å": "Se 2.39, Se 2.45, Se 2.56, Se 2.71, Se 2.78, Se 2.96", "guest_moves_Å": 6.7, "film's_largest_move_Å": 1.9, "lesser_sites_passed": 5}, {"top_eV": 2.18, "top_is": "the highest point of a pull or a band, as no saddle converged", "neighbours_at_the_top_Å": "Se 2.34, Se 2.40, Se 2.47, Se 3.10, Se 3.23", "next_site_eV": 0.49, "neighbours_there_Å": "Se 2.37, Se 2.47, Se 2.57, Se 2.61, Se 2.84, Se 3.15", "guest_moves_Å": 0.2, "film's_largest_move_Å": 1.2}, {"top_eV": 1.99, "neighbours_at_the_top_Å": "Se 2.36, Se 2.46, Se 2.48, Se 2.49, Ge 2.71, Ge 3.15", "next_site_eV": 0.69, "neighbours_there_Å": "Se 2.40, Se 2.43, Se 2.52, Se 2.53, Ge 2.60, Ge 2.96, Se 3.10", "guest_moves_Å": 2.9, "film's_largest_move_Å": 1.9, "lesser_sites_passed": 3}, {"top_eV": 1.72, "neighbours_at_the_top_Å": "Se 2.36, Se 2.48, Se 2.53, Ge 2.55, Ge 2.72", "next_site_eV": 1.36, "neighbours_there_Å": "Se 2.37, Se 2.53, Ge 2.53, Se 2.63, Ge 2.68, Se 2.68", "guest_moves_Å": 2.0, "film's_largest_move_Å": 1.8}], "film's_bonds_changed_at_the_end": {"broken": {"Ge–Se": 17, "Ge–Ge": 2}, "made": {"Ge–Se": 15, "Ge–Ge": 1}}, "lasting_change_in_the_film_eV": 1.11}}, "cell 2": {"search": "237 pulls and 16 bands met 245 sites and 22 converged saddles, in 16,320 force calls, of which the last 5,149 gained little or nothing.", "barrier_eV": {"r²SCAN": 2.16, "r²SCAN+rVV10": 2.16, "PBEsol": 2.17, "HSE06": 2.03, "DD-PBE0": 2.19}, "r²SCAN": {"lowest_site": {"film's_bonds_changed": {"broken": {"Ge–Se": 7}, "made": {"Ge–Se": 7}}, "neighbours_Å": "Se 2.33, Se 2.50, Se 2.57, Ge 2.64, Se 2.64, Se 2.94", "guest's_Bader_charge_e": 1.63, "cell's_moment_μB": 0, "lowest_empty_level": {"over_the_film's_valence_edge_eV": 1.05, "share_on_the_guest": 0.48}, "film's_strain_energy_eV": 3.66, "atoms_within_3.6_Å_of_the_guest_xyz": "Se -0.67 2.05 0.89; Se -2.05 -1.16 0.83; Se -0.50 0.42 -2.49; Ge 2.48 0.89 0.14; Se 1.46 -0.33 2.17; Se 1.48 -2.22 -1.25; Ge -2.03 -2.78 -0.92"}, "highest_top": {"distance_from_the_lowest_site_Å": 3.0, "film's_bonds_changed_since_then": {"broken": {"Ge–Se": 7}, "made": {"Ge–Se": 6}}, "neighbours_Å": "Se 2.36, Se 2.45, Se 2.49, Ge 2.85, Ge 2.93, Ge 2.98", "guest's_Bader_charge_e": 1.47, "cell's_moment_μB": 0.0, "guest's_Hirshfeld_moment_μB": 0.86, "film's_strain_energy_eV": 2.89, "atoms_within_3.6_Å_of_the_guest_xyz": "Se -1.78 1.14 -1.05; Se 1.69 1.71 0.49; Se -0.85 -2.25 0.63; Ge 2.78 -0.50 0.41; Ge 1.45 -2.51 -0.41; Ge 0.52 -1.46 -2.55; Ge -1.63 -0.25 -3.01; Se -0.36 0.14 3.56"}, "hops": [{"top_eV": 2.16, "neighbours_at_the_top_Å": "Se 2.36, Se 2.45, Se 2.49, Ge 2.85, Ge 2.93, Ge 2.98", "next_site_eV": 0.59, "neighbours_there_Å": "Se 2.48, Ge 2.60, Se 2.64, Se 2.64, Ge 2.67, Se 2.68, Se 2.71", "guest_moves_Å": 3.6, "film's_largest_move_Å": 1.3, "lesser_sites_passed": 6}, {"top_eV": 1.58, "top_is": "the highest point of a pull or a band, as no saddle converged", "neighbours_at_the_top_Å": "Se 2.35, Se 2.51, Ge 2.64, Se 2.67, Ge 2.69, Se 3.30, Se 3.33, Se 3.40", "next_site_eV": 0.37, "neighbours_there_Å": "Se 2.42, Se 2.45, Se 2.50, Ge 2.62, Se 2.67, Ge 3.19", "guest_moves_Å": 2.8, "film's_largest_move_Å": 1.2, "lesser_sites_passed": 3}, {"top_eV": 1.84, "top_is": "the highest point of a pull or a band, as no saddle converged", "neighbours_at_the_top_Å": "Se 2.43, Ge 2.46, Se 2.52, Ge 2.58, Se 2.59, Ge 3.07", "next_site_eV": 0.94, "neighbours_there_Å": "Se 2.35, Ge 2.62, Se 2.63, Se 2.72, Ge 2.78, Ge 2.79, Se 2.85", "guest_moves_Å": 3.5, "film's_largest_move_Å": 1.6, "lesser_sites_passed": 1}, {"top_eV": 1.99, "top_is": "the highest point of a pull or a band, as no saddle converged", "neighbours_at_the_top_Å": "Se 2.30, Ge 2.62, Se 2.67, Ge 2.81, Ge 2.81, Se 2.89, Ge 3.03", "next_site_eV": 0.44, "neighbours_there_Å": "Se 2.44, Se 2.48, Se 2.59, Ge 2.64, Se 2.67, Ge 3.01", "guest_moves_Å": 3.4, "film's_largest_move_Å": 1.1, "lesser_sites_passed": 6}, {"top_eV": 1.65, "neighbours_at_the_top_Å": "Se 2.48, Se 2.52, Se 2.68, Se 2.73, Ge 2.76, Se 2.92, Se 3.20", "next_site_eV": 0.71, "neighbours_there_Å": "Se 2.42, Ge 2.60, Se 2.61, Se 2.62, Se 2.70, Se 2.80", "guest_moves_Å": 1.6, "film's_largest_move_Å": 2.1, "lesser_sites_passed": 3}, {"top_eV": 1.81, "neighbours_at_the_top_Å": "Se 2.44, Se 2.47, Se 2.54, Se 2.58, Ge 2.64, Ge 2.92, Se 3.21", "next_site_eV": 1.72, "neighbours_there_Å": "Se 2.58, Ge 2.60, Se 2.63, Se 2.65, Se 2.68, Ge 2.79, Ge 2.79", "guest_moves_Å": 4.9, "film's_largest_move_Å": 1.5, "lesser_sites_passed": 5}], "film's_bonds_changed_at_the_end": {"broken": {"Ge–Se": 13, "Ge–Ge": 2}, "made": {"Ge–Ge": 2, "Ge–Se": 13}}, "lasting_change_in_the_film_eV": -1.95}}}, "doubts": ["Some of these results are doubtful; see the notes after them."], "notes_on_the_results": {"doubts": ["The highest top in cell 1 is the highest point of a pull or a band, as no saddle converged, so it's rough.", "In cell 1 the guest leaves the film damaged, so a lower way probably exists, which may be a collective one.", "At the highest top in cell 2, in r²SCAN, r²SCAN+rVV10, HSE06 and DD-PBE0, a hole lies in the film, or in a new bond between its anions.", "At the highest top in cell 2, the state in r²SCAN, r²SCAN+rVV10, PBEsol, HSE06 and DD-PBE0 has opposite spins on different atoms, but the structure was found without spin."]}, "run_times": ["further relaxations at one charge, in r²SCAN at the searches' cutoff, in our DFT code, 2 runs (105 atoms): 198 to 232 s each on one H100.", "a stretch of the search for hops, in r²SCAN at the searches' cutoff, in our DFT code, 5 runs (105 atoms): 473 to 2,322 s each on one H100.", "searches for saddles and their ends with a learned potential, and not DFT, 4 runs (105 atoms): 609 to 797 s each on one shared H100.", "saddles from proposed paths, in r²SCAN at the searches' cutoff, in our DFT code, 2 runs (105 atoms): 208 to 301 s each on one H100.", "bands that could complete a lower chain, in r²SCAN at the searches' cutoff, in our DFT code, 3 runs (105 atoms): 24 to 64 s each on one H100.", "relaxations of the film with the guest taken out, in r²SCAN at the searches' cutoff, in our DFT code, 3 runs (104 atoms): 945 to 1,607 s each on 4 vCPUs (AMD EPYC 9755).", "single points in r²SCAN, with the search for lower states, in our DFT code, 9 runs (104 to 105 atoms): 607 to 3,264 s each on 8 vCPUs (AMD EPYC 9755).", "single points in r²SCAN, then r²SCAN+rVV10, then PBEsol, with the search for lower states, in our DFT code, 5 runs (105 atoms): 800 to 1,291 s each on 8 vCPUs (AMD EPYC 9755).", "single points in HSE06, then DD-PBE0, with the search for lower states, in our DFT code, 5 runs (105 atoms): 49 to 70 s each on one H100."]}